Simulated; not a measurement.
{"formula": "RbGeVBr6", "space_group": "P312", "property": "band gap", "method": {"name": "HSE06, without phonons or spin–orbit coupling", "program": "dft", "known_error": "In our tests on 44 magnetic insulators of 3d metals, HSE06 missed the measured gap, mostly an edge of absorption, by 0.7 eV on average, and was usually too wide."}, "notes": ["The least direct gap is taken within one spin.", "HSE06's band edges were sought on its k-mesh, at points where the ground state's bands lie at or near their edges, and where its own levels pointed to a narrower gap. So a place that symmetry doesn't fix is usually taken from those bands, and is only rough.", "HSE06 can hold up moments and open a false gap in a compound that is really a metal, as many with one d electron or a mixed valence are.", "Coordinates of k are in the reciprocal axes of the conventional cell.", "The remaining notes are on the crystal's structure and ground state.", "r²SCAN+U+rVV10 can choose the wrong magnetic order, or give one to a crystal that really has none."], "caution": "The crystal's structure or ground state is in some doubt; see the notes after the results.", "values": {"band_gap_eV": 1.65, "gap_type": "indirect, but nearly direct", "valence_top_at": "near k = (0.67, −0.33, 0.17)", "conduction_bottom_at": "near k = (0.34, 0.32, 0.05)", "least_direct_gap_eV": 1.67, "least_direct_gap_at": "near k = (0.66, −0.32, 0.04)", "sizes_of_the_largest_moments_within_atomic_spheres_μB": {"V": 1.85}}, "structure": {"cell": {"a": 6.908, "c": 7.431}, "sites": [["Rb", "1a", 0, 0, 0], ["Ge", "1d", "1/3", "2/3", 0.5], ["V", "1f", "2/3", "1/3", 0.5], ["Br", "6l", 0.3757, 0.0233, 0.2993]], "relaxed_in": "r²SCAN+U+rVV10 (U = 1 eV on V)", "starting_structure": "a calculated one from the Alexandria database"}, "ground_state": {"method": "r²SCAN+U+rVV10", "program": "dft", "energy_above_hull_meV_per_atom": 75, "band_gap_eV": 0.61, "magnetic_order": "ferromagnetic", "kind_of_order_is_decided_in_this_method": false}, "notes_on_the_results": {"notes": ["At their nearest, the two edges' k-points lie 0.18 Å⁻¹ apart.", "Both edges belong to the majority spin.", "The remaining notes are on the crystal's structure and ground state.", "The magnetic order is undecided, since the lowest states are too close to rank with confidence."]}, "run_times": {"this_property": ["HSE06 single point with band energies (9 atoms, 3×3×3 k-mesh, bands at 6 k-points, spin-polarised): 67 s on 16 vCPUs (AMD EPYC)."]}}